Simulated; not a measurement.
{"formula": "LaAu2ZnGe", "space_group": "I-4m2", "property": "optical response and colour of a metal", "method": {"name": "r²SCAN", "program": "dft", "known_error": "In our tests on 21 metals, its reflectance near 633 nm missed the measured one by 4 percentage points in the median, but by 19 to 28 in copper, TiN and AuAl₂, and in an earlier test by 38 in VN."}, "notes": ["The spectrum is that of independent particles, without local fields or spin–orbit coupling. The free electrons' damping isn't calculated, but taken as 0.1 eV. The transitions between bands are smeared by 0.1 eV, and their lifetimes, which would smooth peaks and dips, are left out.", "A reflectance is a flat surface's at normal incidence, and the colour is that of its mirror reflection in daylight. They and ε are means over polarisations. The film is free-standing and has that mean ε, and the sunlight is AM1.5G. The sphere is far smaller than the wavelength, and a value for a range is a mean over photon energy.", "r²SCAN puts the filled d bands of Au too high, so any transitions from them begin too low, in a true metal by some tenths of an eV. r²SCAN misplaces the f levels of La, so the transitions from or to them are unreliable.", "The lowest plasmon is taken as the first energy at which ε₁ rises through zero with an ε₂ under 2, or under 5 if that zero is sharp. The strongest peak of energy loss can lie far higher. Over 8 eV ε₁ often grazes zero, so the plasmon can be many eV wide, and another zero could have counted. Its energy hasn't been tested against measurement."], "structure": {"cell": {"a": 4.42, "c": 10.748}, "sites": [["La", "2a", 0, 0, 0], ["Au", "4e", 0, 0, 0.3733], ["Zn", "2c", 0, 0.5, 0.25], ["Ge", "2d", 0, 0.5, 0.75]], "relaxed_in": "r²SCAN", "starting_structure": "a calculated one from the Open Quantum Materials Database"}, "values": {"unscreened_plasma_energy_of_free_electrons_eV": 4.73, "least_unscreened_plasma_energy_over_polarisations_eV": 3.77, "polarisation_of_plasmon_and_onset": "across c", "lowest_plasmon_eV": 12.59, "interband_onset_eV": null, "reflectance_percent": {"450 nm": 53, "550 nm": 60, "633 nm": 61, "650 nm": 61}, "permittivity_at_633_nm": {"ε1": -6.2, "ε2": 22}, "interband_ε2": {"0.5 eV": 35, "0.75 eV": 35, "1 eV": 32, "1.25 eV": 34, "1.5 eV": 28, "2 eV": 21, "3 eV": 11, "5 eV": 6.0}, "plasmonic_quality_−ε1/ε2_at_633_nm": 0.28, "colour_CIELAB": {"L*": 81, "a*": -1, "b*": 6, "C*": 6}, "sunlight_absorbed_by_an_opaque_piece_percent": 39, "daylight_through_a_10_nm_film_percent": 24, "width_of_hyperbolic_range_eV": 0.0, "absorption_of_a_small_sphere_in_water_um2_per_um3": {"400 to 700 nm": 18, "700 to 1350 nm": 4.7}, "mean_interband_ε2_from_800_to_2500_nm": 33}, "ground_state": {"method": "r²SCAN", "program": "dft", "energy_above_hull_meV_per_atom": 57, "magnetic_order": "none"}, "notes_on_the_results": {"notes": ["The free electrons' plasma energy is 4.73 eV (5.1 across c and 3.8 along c). The plasmon is given for light polarised across c, where the crystal conducts best. With the transitions between bands, the lowest plasmon lies at 12.59 eV, where that polarisation's ε₁ rises through zero and ε₂, with the free electrons' part, is 1.1.", "Up to 8 eV, the mean ε₂ of the transitions between bands has a local peak of 38 at 0.6 eV. For light polarised across c, the ε₂ of the transitions between bands is already over 1 at 0.3 eV, the lowest energy that is looked at, so no onset is given. A clear window, in which it stays under 1 just above the plasmon, is looked for only where the plasmon lies under 5 eV.", "At 633 nm, depending on the polarisation, it reflects 63% across c and 57% along c, a contrast of 6 points.", "The absorption of a small sphere of it in water has no strong, clear peak between 0.5 and 5 eV, but rises to 76 μm² per μm³ by 5 eV. The sphere's plasmon needs ε₁ near −3.5 and a small ε₂.", "From 0.84 eV to 1.33 eV, ε₁ is negative for one polarisation and positive for another, and that is the widest of several such stretches. But to count as hyperbolic it has to be larger in size than ε₂ in both, and no such range is 0.05 eV wide. Within that stretch it comes nearest at 1.00 eV, where ε is −7.0 + 36i across c and 7.1 + 30i along c."]}, "run_times": {"this_property": ["r²SCAN single point with independent-particle optics (5 atoms, 576 k-points, 82 bands, k·p interpolation between the k-points): 37 s on 4 vCPUs (AMD EPYC)."]}}